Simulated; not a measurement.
{"formula": "MgO", "space_group": "R-3m", "property": "relaxed structure and formation energy", "method": {"name": "r²SCAN", "program": "dft", "known_error": "On oxides and halides in our tests, it missed measured formation enthalpies by 0.07 eV per atom and volumes by 1% on average. Its competing phases and elements may have used one too. Put on one zero, their energies agreed within 0.13 meV per atom in nine of ten, but about one magnetic run in fifty ended in another state."}, "notes": ["A learned potential took the relaxation's first steps, and DFT finished it. No distortion of lower symmetry was looked for, except any that an order of spins or orbitals brings, so the crystal may be unstable against one.", "The hull is built from a list of measured and predicted phases of these elements, in the same method. Most of those were relaxed by a learned potential and then loosely by DFT, which in a few left the potential's cell as it was.", "A label such as Mg1 counts that element's sites, in the structure's order.", "The formation energy is relative to hcp Mg and O₂ molecules.", "The relaxed crystal is itself among the listed phases, one from the Materials Project.", "The gap in r²SCAN is typically 20 to 30% too narrow, by our tests."], "values": {"formation_energy_eV_per_atom": -2.907, "energy_above_hull_meV_per_atom": 66, "cohesive_energy_eV_per_atom": 5.18, "band_gap_eV": 4.99, "gap_is_direct": false, "least_direct_gap_eV": 5.0, "density_g_per_cm3": 3.57, "volume_Å3_per_atom": 9.37, "magnetic_order": "none", "dimensions_of_bonding": 3, "is_polar": false, "nearest_neighbours_Å": {"Mg–O": 2.1}, "neighbours": {"Mg1, Mg2, Mg3 and Mg4": "6 O at 2.10 Å [MgO₆ octahedron]", "Mg5": "6 O at 2.14 Å [MgO₆ trigonal prism]", "O1, O2, O3 and O4": "6 Mg at 2.10 to 2.14 Å"}, "shortest_distances_of_other_pairs_Å": {"Mg–Mg": 2.96}, "lowest_mixture_of_other_formulas": [{"formula": "MgO2", "space_group": "Pa-3", "share_of_atoms": 0.75, "formation_energy_eV_per_atom": -1.87, "structure_is_from": "the Materials Project"}, {"formula": "Mg", "share_of_atoms": 0.25}], "energy_above_that_mixture_meV_per_atom": -1504}, "measured": ["Measured on MgO (Fm-3m): band gap 7.6 eV.", "Measured on MgO (Fm-3m): band gap 7.7 eV (approximate).", "Measured on MgO (magnesia, Fm-3m): band gap 7.8 eV.", "Measured on MgO (rock-salt, Fm-3m): band gap 7.8 eV (approximate).", "Measured on MgO (phase not stated): band gap 7.8 eV (bulk value, approximate).", "Measured on MgO (Fm-3m): band gap 8.0 eV (probably optical gap).", "Measured on MgO (cubic, Fm-3m): cohesive energy 5.17 eV per atom (atomization enthalpy at 298 K, thermochemical cycle).", "Measured on MgO (Fm-3m): cohesive energy 1000 kJ/mol (enthalpy of atomization).", "Measured on MgO (Fm-3m): cohesive energy 5.2 eV per atom (with the zero-point energy taken out).", "Measured on MgO (periclase, Fm-3m): density 3.6 g/cm³ (specific gravity).", "Measured on MgO (magnesia, Fm-3m): density 3.58 g/cm³.", "Measured on MgO (Fm-3m): density 3.58 g/cm³ (Irtran 5).", "Measured on MgO (rock salt, Fm-3m): formation enthalpy -3.12 eV/atom.", "Measured on MgO (Fm-3m): formation enthalpy -601.6 kJ/mol.", "Measured on MgO (cubic, Fm-3m): formation enthalpy -601 kJ/mol.", "Measured on MgO (Fm-3m): volume 9.35 Å³/atom (300 K, diffraction).", "Measured on MgO (Fm-3m): volume 9.34 Å³/atom (diffraction).", "Measured on MgO (Fm-3m): volume 9.44 Å³/atom (diffraction)."], "structure": {"cell": {"a": 2.961, "c": 59.244}, "sites": [["Mg", "3a", 0, 0, 0], ["Mg", "3b", 0, 0, 0.5], ["Mg", "6c", 0, 0, 0.0846], ["Mg", "6c", 0, 0, 0.2077], ["Mg", "6c", 0, 0, 0.3756], ["O", "6c", 0, 0, 0.1461], ["O", "6c", 0, 0, 0.2692], ["O", "6c", 0, 0, 0.3129], ["O", "6c", 0, 0, 0.4385]], "relaxed_in": "r²SCAN", "before_relaxation": {"source": "a calculated one from the Alexandria database", "space_group": "R-3m", "cell": {"a": 2.998, "c": 59.923}, "sites": [["Mg", "3a", 0, 0, 0], ["Mg", "3b", 0, 0, 0.5], ["Mg", "6c", 0, 0, 0.0846], ["Mg", "6c", 0, 0, 0.2077], ["Mg", "6c", 0, 0, 0.3756], ["O", "6c", 0, 0, 0.1461], ["O", "6c", 0, 0, 0.2692], ["O", "6c", 0, 0, 0.3129], ["O", "6c", 0, 0, 0.4384]]}}, "notes_on_the_results": {"notes": ["Through its 6 O, each Mg shares edges with 12 Mg, and corners with 6 Mg (Mg–O–Mg 178 to 180°).", "The crystal lies 66 meV per atom above another structure of this formula, a measured one (COD 9006768) in space group Fm-3m. That structure has a formation energy of −2.973 eV per atom and 9.3 Å³ per atom, and is listed with 2 atoms in its primitive cell. On its own mesh of k-points, that structure's gap is 5.7 eV in r²SCAN.", "No moments survive from a start with parallel spins.", "The band gap is indirect, from a point near k = (0.05, 0.03, 0.17) to Γ. At their nearest, the two edges' k-points lie 0.17 Å⁻¹ apart. The least direct gap lies at Γ. Here k is in the reciprocal axes of the conventional cell."]}, "run_times": {"relaxation_and_ground_state": ["The learned potential PET-MAD, first guess at the structure, which DFT may not use (16 atoms): 15 s on 4 vCPUs (Intel Xeon).", "r²SCAN single point, 2 runs (16 atoms): 10 s (64 k-points, spin-polarised) and 15 s (361 k-points) on 4 vCPUs (AMD EPYC).", "r²SCAN relaxation (16 atoms, 64 k-points, 4 steps): 8 s on 4 vCPUs (AMD EPYC).", "r²SCAN single point with band energies, 3 runs (16 atoms, 64 k-points): from 6 s (bands at 8 k-points) to 9 s (bands at 49 k-points) on 4 vCPUs (AMD EPYC), summing to 22 s.", "Together these used 4.7 vCPU-minutes."]}}